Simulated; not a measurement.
{"formula": "NbAs", "space_group": "I4_1md", "property": "dilute substitutional solute", "of": {"solute": "Mn"}, "method": {"name": "r²SCAN supercell, relaxed in a fixed cell and corrected for its strain", "program": "our DFT code", "known_error": "In pure non-magnetic metals, plain r²SCAN missed 22 measured heats of solution by 0.13 eV on average and up to 0.5, 32 changes of volume by 0.6 Å³ and up to 3.8, with transition metals' the worst, and 18 bindings with a vacancy by 0.07 eV and up to 0.2, and all three heats at saturation were 0.3 to 0.7 eV too high; no compound was checked."}, "notes": ["One atom of Mn took the place of one of Nb or As in a supercell of 48 atoms that repeats every 9.8 Å, and the atoms were relaxed in the fixed cell. Each of two unlike sites was calculated.", "No site between the atoms was calculated. Each relaxation kept its starting symmetry, so a lower form with less would have been missed. Zero-point motion and the entropy of vibrations are left out."], "caution": "Some of these results are doubtful; see the notes after them.", "structure": {"cell": {"a": 3.458, "c": 11.763}, "sites": [["Nb", "4a", 0, 0, 0], ["As", "4a", 0, 0, 0.4178]], "relaxed_in": "r²SCAN", "starting_structure": "a measured one from the Crystallography Open Database"}, "values": {"replaces": "Nb", "heat_of_solution_from_its_element_eV": 0.51, "chemical_potential_of_the_replaced_atom_for_that_heat_from_its_element_eV": -1.35, "heat_of_solution_at_saturation_eV": 1.16, "change_of_volume_Å3_per_solute_atom": -0.2, "solute_moment_μB": 3.6}, "ground_state": {"method": "r²SCAN", "program": "our DFT code", "energy_above_hull_meV_per_atom": 0, "magnetic_order": "none"}, "notes_on_the_results": {"notes": ["Its heat of solution on Nb is 0.51 eV, counted from antiferromagnetic δ-Mn (space group Im-3m, lower in r²SCAN than its usual form). That is for the growth of the host that favours the solute most, with a chemical potential, counted from the element at 0 K, of −1.35 eV for Nb, in equilibrium with solid NbAs₂ from the Materials Project. It would be 2.96 eV on As, in the growth that favours each. So those differences aren't site preferences. In a growth in which the host is poorest in Nb, the Mn prefers the site of Nb to that of As by 3.46 eV. In a growth in which the host is poorest in As, the Mn prefers the site of Nb to that of As by 1.44 eV. At saturation the heat on Nb is 1.16 eV, with chemical potentials, counted from the elements at 0 K, of −0.65 eV for Mn and −1.35 eV for Nb, in equilibrium with solid MnAs from the Materials Project. The higher that is, the less dissolves.", "Relaxing moves the nearest atoms: 6 As by 0.01 Å inwards on average. By the cell's stress and the host's bulk modulus, each atom of Mn would hardly change the crystal's volume, by −0.2 Å³. The Mn has a moment of 3.65 μB. A real solute's may fluctuate or be screened, which this calculation can't show, and its size and heat depend on it. The cell has a net moment of 2.42 μB, along the solute's. The host's largest moments, up to 0.15 μB, are on 2 Nb at 3.4 Å from the solute's site.", "Only the neutral solute was calculated. The host's bands only touch or overlap slightly, so the real crystal may have a gap, and a charged solute may then cost less.", "The remaining notes are on the crystal's structure and ground state.", "Only estimates put some other structures of this formula higher, so one may still be lower. They rest partly on a stored DFT result in ABINIT's r²SCAN, shifted by a fit to the scale of our DFT code's r²SCAN, and partly on a structure that a learned potential relaxed, and DFT didn't.", "The ground state's bands, in r²SCAN, touch or overlap only slightly, and that functional can close a real gap."]}, "run_times": {"this_property": ["Choice of a supercell: 3 s on 16 vCPUs (AMD EPYC).", "Our DFT code, r²SCAN single point, 7 runs: from 20 s (4 atoms, 2,304 k-points) to 7.2 min (48 atoms, 192 k-points, spin-polarised) on 16 vCPUs, summing to 15 min.", "Our DFT code, r²SCAN relaxation in a fixed cell, 6 runs (48 atoms, 3×3×3 k-mesh): from 43 s (4 steps) to 3.9 min (spin-polarised, 5 steps) on 16 vCPUs (AMD EPYC), summing to 10 min.", "Together these used 6.6 vCPU-hours.", "Its runs, timed or not, include those on the perfect crystal, but not any shared ones behind its elements' energies and its competing phases."]}}